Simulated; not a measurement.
{"formula": "ThBeSn", "space_group": "P6_3/mmc", "property": "optical response and colour of a metal", "method": {"name": "r²SCAN", "program": "dft", "known_error": "In our tests on 21 metals, its reflectance near 633 nm missed the measured one by 4 percentage points in the median, but by 19 to 28 in copper, TiN and AuAl₂, and in an earlier test by 38 in VN."}, "notes": ["The spectrum is that of independent particles, without local fields or spin–orbit coupling. The free electrons' damping isn't calculated, but taken as 0.1 eV. The transitions between bands are smeared by 0.1 eV, and their lifetimes, which would smooth peaks and dips, are left out.", "A reflectance is a flat surface's at normal incidence, and the colour is that of its mirror reflection in daylight. They and ε are means over polarisations. The film is free-standing and has that mean ε, and the sunlight is AM1.5G. The sphere is far smaller than the wavelength, and a value for a range is a mean over photon energy.", "The lowest plasmon is taken as the first energy at which ε₁ rises through zero with an ε₂ under 2, or under 5 if that zero is sharp. The strongest peak of energy loss can lie far higher. Over 8 eV ε₁ often grazes zero, so the plasmon can be many eV wide, and another zero could have counted. Its energy hasn't been tested against measurement."], "values": {"unscreened_plasma_energy_of_free_electrons_eV": 2.83, "least_unscreened_plasma_energy_over_polarisations_eV": 2.71, "polarisation_of_plasmon_and_onset": "none, as they are those of the mean ε", "lowest_plasmon_eV": 14.59, "interband_onset_eV": null, "reflectance_percent": {"450 nm": 46, "550 nm": 47, "633 nm": 49, "650 nm": 51}, "permittivity_at_633_nm": {"ε1": 0.84, "ε2": 16}, "interband_ε2": {"0.5 eV": 42, "0.75 eV": 38, "1 eV": 29, "1.25 eV": 26, "1.5 eV": 29, "2 eV": 15, "3 eV": 15, "5 eV": 6.6}, "colour_CIELAB": {"L*": 74, "a*": 2, "b*": 1, "C*": 2}, "sunlight_absorbed_by_an_opaque_piece_percent": 47, "daylight_through_a_10_nm_film_percent": 29, "width_of_hyperbolic_range_eV": 0.0, "absorption_of_a_small_sphere_in_water_um2_per_um3": {"400 to 700 nm": 15, "700 to 1350 nm": 4.9}, "mean_interband_ε2_from_800_to_2500_nm": 32}, "structure": {"cell": {"a": 4.21, "c": 8.825}, "sites": [["Th", "2a", 0, 0, 0], ["Be", "2c", "1/3", "2/3", 0.25], ["Sn", "2d", "1/3", "2/3", 0.75]], "relaxed_in": "r²SCAN", "starting_structure": "a calculated one from the Alexandria database"}, "ground_state": {"method": "r²SCAN", "program": "dft", "energy_above_hull_meV_per_atom": 0, "magnetic_order": "none"}, "notes_on_the_results": {"notes": ["The free electrons' plasma energy is 2.83 eV (2.9 across c and 2.7 along c). The mean ε₁ first rises through zero at 0.38 eV, but with an ε₂ of 50 that is too damped to count as a plasmon. The lowest zero that is sharp, or has little loss, is the plasmon at 14.59 eV.", "Up to 8 eV, the mean ε₂ of the transitions between bands has local peaks of 43 at 0.6 eV and 12 at 5.9 eV. It is already over 1 at 0.3 eV, the lowest energy that is looked at, so no onset is given. A clear window, in which it stays under 1 just above the plasmon, is looked for only where the plasmon lies under 5 eV.", "At 633 nm, by axis, ε is 2.0 + 17i across c and −1.4 + 14i along c.", "Between 0.5 and 5 eV, a small sphere of it in water absorbs with its most prominent peak at 4.84 eV, where its cross-section for each volume is 59 μm² per μm³ and ε is −0.43 + 6.3i for the polarisation that absorbs most. The sphere's plasmon needs ε₁ near −3.5 and a small ε₂.", "From 3.00 eV to 4.91 eV, ε₁ is negative for one polarisation and positive for another, and that is the widest of several such stretches. But to count as hyperbolic it has to be larger in size than ε₂ in both, and no such range is 0.05 eV wide. Within that stretch it comes nearest at 4.02 eV, where ε is −2.3 + 9.1i across c and 2.2 + 8.5i along c."]}, "run_times": {"this_property": ["r²SCAN single point with independent-particle optics (6 atoms, 500 k-points, 92 bands, k·p interpolation between the k-points): 26 s on 4 vCPUs (AMD EPYC)."]}}